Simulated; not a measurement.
{"property": "adsorption energy", "adsorbate": "HCOOH", "adsorbate_name": "formic acid", "adsorbate_formula": "CH2O2", "surface": "bare Cu(111)", "series": ["Adsorption of the carboxylic acids, RCOOH, on bare Cu(111), changing the group R", "Adsorption of HCOOH on the close-packed faces of bare metals, changing the metal", "Adsorption of HCOOH on the metals, nitrides and oxides that meet in selective deposition, changing the surface"], "definition": "The energy of the slab with one adsorbate, less those of the relaxed clean slab and the free adsorbate, so that a negative one means binding. It has no zero-point, thermal or spin–orbit term.", "method": "Plane-wave PAW DFT, with a dipole correction and Gaussian smearing of 0.2 eV, extrapolated to none. r²SCAN+rVV10 relaxed the slabs at a cutoff of 570 eV with a shifted 2×2 mesh, and their energies are single points with a shifted 4×4 mesh. rev-vdW-DF2 and vdW-DF2 each relaxed the lowest structure and its references again, with no search of its own (so a looser form may be lower in it) and with the slab scaled to its own lattice, at 510 eV (570 for vdW-DF2). The free adsorbate is in a box, at Γ with 0.01 eV of smearing. The DFT code's cutoffs are the middle of a smooth edge, and its single points have its search for lower electronic states. The slab's runs have no spin.", "slab": "The slab was cut from the bulk crystal, with 4 atomic layers. The lowest 2 are held at the bulk's places. Its cell has 64 Cu, and one adsorbate on one side, which is 1.14 per nm².", "search": "The learned potential PET-MAD with D3 and another learned potential proposed poses from 208 starts and 48 further moves. DFT took a few steps in 10 trials, and went on to relax 2. The search was for the whole molecule, and didn't look for its reactions, whose products may lie much lower. Starts were put in contact, so a barrier may lie between the gas and a structure here.", "known_errors": "Against 16 measured energies of NH₃ and small organic molecules on Cu, Ag, Au and Pt, r²SCAN+rVV10 failed our check. It missed them by 0.22 eV on average (31% of their mean), always binding too strongly, and changes between like cases by 0.22 eV (42%). The other methods' errors in the energies were 11% in rev-vdW-DF2, 34% in vdW-DF2 and 55% in RPBE (4 cases). Against the RPA on its own structures, on Cu, Ru, Mo and TiN, r²SCAN+rVV10 bound molecules more strongly by 0.42 eV on average (44%, in 38 cases), and atoms and radicals by 0.45 eV (12%, in 17). rev-vdW-DF2 did so by 21% and 13%. In 70 random cases, two searches that were at least as thorough as this one differed by over 0.05 eV in five (by up to 1.2 eV, or about 50%), and in a sixth only one of them found a minimum with the molecule whole. So a lower structure is missed in a few per cent or more. In 25 cases, 1.3 to 2 times the area moved the energy by 0.02 eV on average (1%), and 0.19 at most. On ten metallic faces two more held layers moved CO's and O's energies by 0.06 eV on average (2%), and by 0.13 at most.", "adsorption_energy_eV": {"r²SCAN+rVV10": -0.6, "rev-vdW-DF2": -0.43, "vdW-DF2": -0.3}, "agreement": "The 3 functionals agree on the sign. They span 0.30 eV, or 50% of r²SCAN+rVV10's value.", "log10_of_the_desorption_rate_per_s": {"about": "Only an estimate, which takes the binding energy for the barrier. Its prefactor of 1e16 per second is assumed, and could be off by two or three powers of ten. Each 0.1 eV of error in the energy is about another, and r²SCAN+rVV10 mostly binds too strongly, so the true rate is probably higher, and may lie outside the range. A reaction may come first.", "150 °C": {"r²SCAN+rVV10": 9, "range_over_the_functionals": [9, 12]}, "300 °C": {"r²SCAN+rVV10": 11, "range_over_the_functionals": [11, 13]}}, "in_r²SCAN+rVV10": {"geometry": {"about": "A bond here is a distance within 0.4 Å of the sum of two covalent radii, or 0.3 Å with H.", "binding": "1 of its O is bonded to 1 Cu of the surface.", "bonds_to_the_surface": {"adsorbate O (which had bonds to 1 C) to surface Cu": {"ang": [2.1], "bond_index_ICOBI": [0.12]}}, "height_of_its_lowest_O_over_the_outermost_Cu_ang": 2.21, "its_most_changed_bonds_free_and_adsorbed_ang": {"C–O": [[1.343, 1.308], [1.197, 1.221]], "O–H": [[0.97, 0.998]], "C–H": [[1.098, 1.095]]}, "largest_move_in_the_slab_but_for_H_ang": {"Cu": 0.13}, "shortest_distance_to_its_periodic_images_ang": 8.09}, "parts_of_the_energy_eV": {"straining_the_slab": 0.05, "straining_the_adsorbate": 0.07, "joining_the_two_in_those_shapes": -0.72}, "rVV10's_term_within_the_whole_eV": -0.21, "bader_charges_e": {"net_on_the_adsorbate's_atoms": -0.05, "at_its_closest_bonds_before_and_after": {"adsorbate O (which had bonds to 1 C)": [-1.21, -1.23], "surface Cu": [-0.03, 0.18]}}, "dipole_of_the_free_adsorbate_debye": 1.55, "work_function_clean_and_covered_eV": [4.93, 4.21], "d_band_centre_of_the_clean_site_from_the_fermi_level_eV": {"Cu": -2.6}, "vibrations": {"about": "Harmonic and unscaled. The slab is fixed but for atoms bonded to the adsorbate (unless 6.5 or more times as heavy as their partner), so some modes are partly the slab's. The zero-point change is with all of it fixed. The adsorbed list has only modes with over 12% of their kinetic energy on the adsorbate. Modes against the surface are rough, and those under 100 cm⁻¹ aren't listed.", "free_per_cm": [3706, 3030, 1809, 1400, 1300, 1117, 1044, 693, 631], "adsorbed_per_cm": [3106, 3050, 1684, 1403, 1328, 1178, 1034, 721, 665, 223, 203, 135, 109], "change_of_zero_point_energy_on_adsorption_eV": 0.01}, "structure": {"about": "In Å, from the slab's nearest atom, with z along the outward normal.", "cell_ang": [[10.07, 0.0, 0.0], [-5.035, 8.721, 0.0], [0.0, 0.0, 23.0]], "adsorbate": ["O 0.03 1.87 2.87", "C 0.02 0.57 2.99", "O 0.00 -0.25 2.08", "H 0.03 2.13 1.91", "H 0.03 0.26 4.04"], "nearest_atoms_of_the_slab": ["Cu 0.00 0.00 0.00", "Cu 1.26 2.19 -0.16", "Cu -1.27 2.19 -0.15", "Cu 0.00 4.35 -0.12", "Cu 1.27 -2.21 -0.15", "Cu -1.28 -2.21 -0.15", "Cu 2.54 -0.01 -0.15", "Cu -2.54 -0.01 -0.15", "Cu 2.52 4.35 -0.12", "Cu -2.52 4.35 -0.13"]}}, "as_the_other_functionals_relaxed_it": {"rev-vdW-DF2": {"lattice_longer_by_percent": 1.3, "bond_from_its_O_to_Cu_ang": 2.16}, "vdW-DF2": {"lattice_longer_by_percent": 5.4, "binding": "Its O is near enough to the surface's Cu for a long or partial bond.", "distance_from_its_O_to_Cu_ang": 2.45}}, "orbital_levels_from_the_vacuum_eV": {"about": "An empty level within 1.2 eV of the vacuum is left out.", "r²SCAN+rVV10": {"free_adsorbate": {"highest_filled": -7.23}}}, "runs_below": "They are those on the slab with its adsorbate, and any that ran out of memory. The references' had like inputs, and are left out with their warnings. The first steps were stopped after six on purpose, which the DFT code can call a failure.", "run_times": ["relaxations with a learned potential, and not DFT (69 atoms): 36 s on one shared H100.", "search for poses with the learned potential PET-MAD-S 1.6.0 and D3 (69 atoms): 631 s on 16 vCPUs (Intel Xeon).", "r²SCAN+rVV10 first steps from several poses in the DFT code, 3 runs (69 atoms): 411 to 839 s each on 8 vCPUs (AMD EPYC, Intel Xeon).", "r²SCAN+rVV10 relaxation, 2 runs (69 atoms): 160 to 162 s each on 8 vCPUs (AMD EPYC).", "r²SCAN+rVV10 forces at displaced structures, for vibrations, in the DFT code (69 atoms): 1,501 s on 8 vCPUs (AMD EPYC).", "r²SCAN+rVV10 single point (69 atoms): 584 s on 8 vCPUs (AMD EPYC).", "rev-vdW-DF2 relaxation (69 atoms): 99 s on 8 vCPUs (AMD EPYC).", "rev-vdW-DF2 single point (69 atoms): 84 s on 8 vCPUs (AMD EPYC).", "vdW-DF2 relaxation (69 atoms): 254 s on 8 vCPUs (AMD EPYC).", "vdW-DF2 single point (69 atoms): 62 s on 16 vCPUs (AMD EPYC)."]}